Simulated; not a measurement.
{"formula": "PdCl5", "space_group": "P-1", "property": "refractive index and optical absorption", "method": {"name": "r²SCAN+rVV10 by independent particles, moved to HSE06's gap, without excitons, local fields, phonons or spin–orbit coupling", "program": "dft", "known_error": "We have no test on magnets, and in our tests on 54 other crystals with direct gaps over 1.2 eV, it missed the refractive index measured below the gap by 3% on average."}, "notes": ["The onsets share the error of HSE06's gap. In our one test on a magnet of a 4d or 5d metal HSE06's gap was about 2 eV wider than the measured one, and in 44 magnetic insulators of 3d metals it missed by 0.7 eV on average.", "The remaining notes are on the crystal's structure and ground state.", "DFT overbinds the Cl₃⁻ ion. In our test of the free ion, Cl⁻ and Cl₂ bind by 1.07 eV in CCSD(T), but by 1.50 in r²SCAN and 1.29 in HSE06. So a crystal that holds it can seem more stable than it is, by about that difference for each ion. In our tests on three salts of Br₃⁻ and I₃⁻, which are measured from the solid halogens, r²SCAN and HSE06 differed by under 0.1 eV, against 0.6 to 0.7 for those of F₃⁻.", "Without a U, the gap in r²SCAN+rVV10 of a compound with moments on an open d shell can be several times too narrow.", "r²SCAN+rVV10 can choose the wrong magnetic order, or give one to a crystal that really has none."], "caution": "Some of these results are doubtful; see the notes after them.", "structure": {"cell": {"a": 3.675, "b": 5.734, "c": 7.352, "alpha": 105.53, "beta": 93.33, "gamma": 103.83}, "sites": [["Pd", "1a", 0, 0, 0], ["Cl", "1b", 0, 0, 0.5], ["Cl", "2i", 0.1414, 0.2629, 0.3143], ["Cl", "2i", 0.3692, 0.7512, 0.0736]], "relaxed_in": "r²SCAN+rVV10", "starting_structure": "a calculated one from the Alexandria database"}, "values": {"refractive_index_at_long_wavelengths": 2.48, "electronic_permittivity": 6.19, "refractive_index_at_589_nm": 2.58, "refractive_index_at_589_nm_by_polarisation": {"at 39° from a": 2.55, "at 50° from c": 2.28, "at 40° from c": 2.92}, "birefringence_at_long_wavelengths": 0.584, "birefringence_at_589_nm": 0.633, "abbe_number": null, "onset_of_direct_absorption_at_1_per_μm_eV": 1.78, "onset_above_band_gap_eV": 0.23, "onset_of_direct_absorption_at_10_per_μm_eV": 1.97, "direct_absorption_at_589_nm_per_μm": 24, "efficiency_of_an_ideal_solar_cell_0.5_μm_thick_by_direct_absorption_percent": 22.7}, "ground_state": {"method": "r²SCAN+rVV10", "program": "dft", "energy_above_hull_meV_per_atom": 50, "magnetic_order": "antiferromagnetic"}, "notes_on_the_results": {"notes": ["Every transition is moved up by 1.04 eV, which makes the least direct gap 1.75 eV, as in HSE06. The band gap in HSE06 is 1.56 eV, and without phonons nothing is absorbed between the two.", "The transition across r²SCAN+rVV10's least direct gap is weak: its Kane energy 2|p|²/m is 0.05 eV, as a mean over polarisations. The first transition at that point whose mean Kane energy is 1 eV or more lies 2.91 eV higher.", "Some polarisation reaches 1 per μm at 1.75 eV, and at 1.91 eV all of them do, a spread of 0.15 eV. The first polarisation lies at 44° from a and the last at 27° from b, 85° apart.", "Up to 9 eV, the mean ε₂, smoothed by 0.1 eV, has peaks of 4.7 at 2.0 eV, 7.7 at 3.4 eV and 10 at 4.7 eV.", "Light of 589 nm lies above the direct gap, so the index there is the real part of a complex one, which we haven't tested and which can change fast with the wavelength. The mean index doesn't rise from 656 nm to 486, where it is 3.16 and 2.73, so it has no Abbe number.", "The mean indices, the absorption, its onsets and the efficiency are from n and k averaged over the three principal polarisations, whose permittivities are the eigenvalues of the complex tensor. The electronic permittivity is the mean of those eigenvalues in the static limit, and so needn't be the mean index squared. At 589 nm the three polarisations have indices of 2.27, 2.62 and 2.86, and coefficients 4πk/λ of 3.2, 62 and 5.8 per μm. The principal polarisations aren't all linear here, so their indices differ from those of linear ones, which give the birefringence. The onsets that are given for single polarisations are for linear ones, which needn't be these. Where the polarisations differ much, a real film or powder can be far from their mean, depending on its grains' size and orientation. Strong transitions at lower photon energies push at least one polarisation's ε₁ near or below zero there. Local fields and those transitions' lifetimes would move and weaken that resonance, so the values at this wavelength are only rough.", "Sunlight (AM1.5G) offers 27.0 mA/cm² above the band gap of 1.56 eV, of which a film 500 nm thick on a mirror, with no reflection at its front, absorbs 19.7 by direct transitions. With only the radiative loss of a perfect absorber with that gap, a film's efficiency would be 22.7%. That is as uncertain as the absorption near the edge.", "The shift exceeds the gap that it corrects, so the strength of the absorption near the edge is uncertain. Where that absorption is strong, the index is uncertain too, even at long wavelengths. In a magnet one shift for all transitions is crude, and those within an ion's own shell, which colour many such crystals, are missing. Local fields would lower the index and the absorption most for light polarised perpendicular to its layers. In our tests on four layered semiconductors, that index less the one within the layers was 0.2 to 0.6 too high, so a large birefringence may be half the real one, and a small one many times too small or of the wrong sign."]}, "run_times": {"this_property": ["HSE06 single point with band energies (12 atoms, 30 k-points, bands at 12 k-points, spin-polarised): 27 s on 16 vCPUs (AMD EPYC).", "r²SCAN+rVV10 single point with independent-particle optics (12 atoms, 180 k-points, 90-point k-mesh for the optics, 117 bands, k·p interpolation between the k-points, spin-polarised): 52 s on 16 vCPUs (Intel Xeon).", "r²SCAN+rVV10 single point with independent-particle optics (12 atoms, 180 k-points, 1 k-point for the optics, 29 empty bands, spin-polarised): 28 s on 16 vCPUs (Intel Xeon).", "Together these used 29 vCPU-minutes."]}}